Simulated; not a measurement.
{"formula": "NiGa2Se4", "space_group": "P-3m1", "property": "band gap and magnetic moments under pressure", "method": {"name": "r²SCAN+rVV10, from cells of slightly less and more volume with the shape and atoms relaxed, at 0 K", "program": "dft", "known_error": "In our tests of r²SCAN on nine mostly stiff crystals without moments, the gap's dE/d ln V was on average 1.0 eV from the measured one and its dE/dP 7 meV per GPa, though a soft crystal's error per GPa can be many times that, and those tests say nothing of a magnet's slopes."}, "notes": ["Its molecules, chains or layers are only weakly bound to one another, so the modulus, and any slope per GPa, is rough.", "The remaining notes are on the crystal's structure and ground state.", "Without a U, the gap in r²SCAN+rVV10 of a compound with moments on an open d shell can be several times too narrow.", "r²SCAN+rVV10 can choose the wrong magnetic order, or give one to a crystal that really has none."], "caution": "The crystal's structure or ground state is in some doubt; see the notes after the results.", "values": {"gap_slope_with_pressure_meV_per_GPa": 54.1, "gap_slope_with_log_volume_eV": -1.98, "least_direct_gap_slope_with_log_volume_eV": -2.0, "log_moment_slope_with_log_volume": 0.17, "hydrostatic_bulk_modulus_GPa": 36.5}, "structure": {"cell": {"a": 3.787, "c": 12.687}, "sites": [["Ni", "1a", 0, 0, 0], ["Ga", "2d", "1/3", "2/3", 0.2818], ["Se", "2d", "1/3", "2/3", 0.0977], ["Se", "2d", "1/3", "2/3", 0.6296]], "relaxed_in": "r²SCAN+rVV10", "starting_structure": "a calculated one, made by putting other elements into a structure from the Materials Project or the Crystallography Open Database and relaxing it with the learned potential PET-OMat"}, "ground_state": {"method": "r²SCAN+rVV10", "program": "dft", "energy_above_hull_meV_per_atom": 0, "band_gap_eV": 0.92, "magnetic_order": "antiferromagnetic"}, "notes_on_the_results": {"notes": ["With 2% less and more volume (steps of 0.02 in ln V), and the shape and atoms relaxed, in the same magnetic order, the pressure changes by +0.83 and −0.63 GPa, which is a bulk modulus of 36.5 GPa. Each 1% of volume changes a by 0.20% and c by 0.60%.", "The r²SCAN+rVV10 gap changes by +42 meV when squeezed and by −37 meV when stretched, so dE/d ln V is −1.98 eV and dE/dP is 54.1 meV per GPa.", "The least direct gap changes by +42 meV when squeezed and by −38 meV when stretched, so its dE/d ln V is −2.00 eV and its dE/dP is 54.8 meV per GPa.", "The integral of the spin density's size, which is 0.25 μB per atom, changes by −0.36% when squeezed and by +0.33% when stretched, so d ln m/d ln V is 0.17.", "The remaining notes are on the crystal's structure and ground state.", "A non-collinear magnetic order, of which none was calculated, is likely to be lower.", "In its magnetic order, a distortion shifts atoms by up to 0.05 Å, which is averaged out in the structure that is given."]}, "run_times": {"this_property": ["r²SCAN+rVV10 relaxation in a fixed cell, 11 runs (28 atoms, 72 k-points, spin-polarised): from 90 s (1 step) to 3.7 min (5 steps) on 16 vCPUs (AMD EPYC), summing to 28 min.", "r²SCAN+rVV10 single point with band energies, 3 runs (28 atoms, 72 k-points, spin-polarised): from 79 s to 90 s (both of those: bands at 51 k-points) on 16 vCPUs (AMD EPYC), summing to 4.2 min.", "Together these used 8.7 vCPU-hours."]}}